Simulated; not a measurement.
{"formula": "In3AsSe6", "space_group": "P-1", "property": "point defect", "of": {"defect": "F on Se's site", "site": ["Se", "2i", 0.2572, 0.9506, 0.0939]}, "method": {"name": "HSE06 supercell at one k-point, with the atoms held where r²SCAN+rVV10 left them after a search in PBEsol, and corrected for its size", "program": "VASP 6.6.1, with our DFT code for the band gap and the permittivities, and pydefect 0.10.1 for the correction", "known_error": "Twenty donors' levels were 0.13 eV from measured ones on average, but the eight deeper than 0.1 eV were 0.3 off and the worst 1.2."}, "notes": ["Only the nearest neighbours are listed, so longer bonds may be left out."], "caution": "The crystal's structure or ground state is in some doubt; see the notes after the results.", "values": {"host_band_gap_eV": 1.41, "stable_charges": [1, -1], "transition_levels": [{"charges": "+1/-1", "above_valence_band_eV": 1.11, "below_conduction_band_eV": 0.3}]}, "structure": {"cell": {"a": 4.043, "b": 11.41, "c": 12.851, "alpha": 108.5, "beta": 92.4, "gamma": 102.27}, "sites": [["In", "2i", 0.0411, 0.1721, 0.1185], ["In", "2i", 0.2369, 0.6769, 0.2775], ["In", "2i", 0.347, 0.6409, 0.6429], ["As", "2i", 0.1261, 0.0899, 0.7663], ["Se", "2i", 0.0459, 0.192, 0.3383], ["Se", "2i", 0.2651, 0.5461, 0.4054], ["Se", "2i", 0.2572, 0.9506, 0.0939], ["Se", "2i", 0.2898, 0.3358, 0.8579], ["Se", "2i", 0.2704, 0.9144, 0.3806], ["Se", "2i", 0.3694, 0.6657, 0.8599]], "relaxed_in": "r²SCAN+rVV10", "starting_structure": "a calculated one from the Alexandria database"}, "ground_state": {"method": "r²SCAN+rVV10", "program": "our DFT code", "energy_above_hull_meV_per_atom": 35, "magnetic_order": "none"}, "notes_on_the_results": {"notes": ["Charges from +1 to −1 were calculated, in a supercell of 60 atoms whose images lie 12.1 Å apart. There, at one mean-value k-point, away from Γ, VASP relaxed 13 defect structures with PBEsol, and then, with r²SCAN+rVV10, the best at each charge that the defect held. A relaxation stops, often at its first step in the second functional, once it is predicted to gain under 4 meV more in the first or 8 meV in the second, and that gain is counted. One that runs out of steps may have up to 50 meV left. The size correction (after Kumagai and Oba) uses a static permittivity of 13.2 to 18.9 by axis. Of three sites it is on the one that is lowest at a charge of +1, by 0.01 and 0.29 eV in PBEsol. Its other charges were started only there, and on another site its levels may differ. Of the six sites that Se has, only three were calculated.", "VASP then ran HSE06 on three of the defect's structures and on the perfect cell, with the atoms held. Those are the states that were stable in r²SCAN or might become so, and the hybrid hasn't tested any other charge. The valence-band top is the perfect cell's highest level, moved by r²SCAN's step from its k-point to the true top, and the gap of 1.4 eV is HSE06's by our DFT code.", "As the Fermi level rises through the gap, the defect's charge goes from +1 to −1. (+1/−1) lies 1.11 eV above the valence-band top and 0.30 eV below the conduction-band bottom. It takes more than one electron at once (negative U), and there the charge 0 lies 0.29 eV higher by a hydrogen-like estimate.", "Counting from the valence-band top, the study from r²SCAN+rVV10's energies, in the same gap, has (+1/−1) at 0.98 eV.", "At a charge of +1, it has 2 In at 2.26 to 2.29 Å, where Se had 1 As at 2.51 Å and 2 In at 2.73 to 2.78 Å (of which 1 As is now 2.78 Å away), and lies 0.7 Å off the site. At a charge of −1, it has 2 In at 2.16 to 2.25 Å, where Se had 1 As at 2.51 Å and 2 In at 2.73 to 2.78 Å (of which 1 As is now 3.48 Å away), and lies 0.7 Å off the site, and one As atom has moved 1.0 Å off its site.", "The remaining notes are on the crystal's structure and ground state.", "The crystal's relaxation moved far from the starting structure.", "The crystal's strongest bonds, judged by their lengths, formed layers before its relaxation, and now form a three-dimensional network.", "At its size, the gap in r²SCAN+rVV10 is typically 20 to 40% too narrow, by our tests, and can be under half the real one."]}, "run_times": {"this_property": ["Our DFT code, r²SCAN single point, 2 runs (20 atoms): 23 s (20 k-points) and 40 s (90 k-points) on 4 vCPUs.", "Our DFT code, r²SCAN single point with band energies, 3 runs (20 atoms, 20 k-points): from 16 s (bands at 30 k-points) to 25 s (bands at 75 k-points) on 16 vCPUs, summing to 66 s.", "Our DFT code, r²SCAN single point with band energies, 2 runs (20 atoms): 33 s (48 k-points, bands at 4 k-points) and 1.9 min (20 k-points, bands at 61 k-points) on 4 vCPUs.", "Our DFT code, HSE06 single point with band energies (20 atoms, 24 k-points, bands at 6 k-points): 3.7 min on 32 vCPUs (AMD EPYC).", "Our DFT code, r²SCAN DFPT Γ-point phonons, permittivity and Born charges with their ground state (20 atoms, 32 k-points, further k-points of its own for the field's response): 5.3 min on 16 vCPUs (Intel Xeon).", "pydefect, finite-size charge corrections, 14 runs: 2 to 3 s each on 4 vCPUs (AMD EPYC), summing to 33 s.", "Its runs, timed or not, include those on the perfect crystal, and the semilocal search for the defect's structures."]}}